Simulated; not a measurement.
{"material": "amorphous Si₇₅Y₂₅ oxide", "nominal_atomic_percent": {"O": 65.22, "Si": 26.09, "Y": 8.7}, "how_its_cells_were_made": "The learned potential PET-MAD-S 1.6 cooled 6 melts of about 100 atoms (starting temperature 3800 to 4400 K) at 83 to 96 K/ps, with its pressure corrected to DFT's, to 45% of their starting temperature, and then to 300 K in a few ps. VASP, in r²SCAN+rVV10 without spin, then relaxed each glass's atoms and volume at 0 K. Springs kept the hot anions from pairing. So fast a quench leaves more disorder than a real glass has, and the composition may really crystallise or unmix.", "cell": "Number 6 of 6. One cell's values scatter about the glass's.", "atoms_in_the_cell": {"O": 64, "Si": 26, "Y": 8}, "structure": {"method": "A learned potential's quench, last relaxed in r²SCAN+rVV10 by our DFT code.", "cubic_cell_side_angstrom": 11.381, "positions_angstrom": {"O": [[10.84, 8.9, 2.74], [3.13, 9.27, 0.65], [9.59, 1.71, 8.28], [8.26, 8.09, 3.98], [0.24, 11.13, 4.95], [5.81, 4.9, 7.49], [5.78, 7.09, 3.25], [10.66, 5.42, 6.4], [4.59, 3.53, 9.37], [10.68, 2.28, 3.22], [8.92, 11.06, 6.68], [8.36, 2.22, 2.57], [9.52, 4.57, 3.21], [7.16, 8.86, 1.71], [9.87, 7.85, 7.54], [7.31, 1.78, 7.03], [4.24, 9.12, 7.4], [1.95, 9.2, 9.53], [9.95, 9.41, 0.24], [7.82, 10.66, 11.16], [8.38, 8.49, 9.68], [8.22, 3.97, 8.14], [0.05, 11.33, 7.49], [2.84, 7.15, 10.61], [3.45, 5.91, 4.21], [7.06, 0.21, 2.03], [0.81, 8.11, 0.43], [4.12, 10.72, 5.29], [2.22, 2.39, 8.51], [1.71, 5.27, 0.69], [11.21, 2.2, 6.15], [7.4, 1.95, 9.69], [0.51, 3.95, 9.56], [1.05, 6.92, 7.38], [3.65, 8.49, 3.86], [6.62, 4.96, 10.02], [0.85, 1.31, 10.45], [2.47, 3.92, 2.75], [3.54, 6.84, 1.79], [9.18, 3.54, 0.66], [3.95, 10.81, 2.64], [9.91, 6.28, 9.63], [5.39, 10.45, 0.45], [0.83, 10.88, 1.0], [1.77, 4.14, 5.37], [2.37, 3.13, 11.25], [3.23, 5.35, 7.96], [4.14, 0.43, 7.72], [9.67, 10.69, 9.3], [2.16, 1.09, 6.25], [7.44, 0.67, 4.68], [10.16, 6.91, 1.25], [6.02, 9.6, 3.89], [9.37, 11.15, 3.21], [10.91, 7.81, 5.25], [5.75, 3.12, 0.42], [4.37, 5.26, 11.34], [3.2, 0.45, 0.22], [1.49, 1.82, 1.69], [7.69, 6.54, 8.16], [0.7, 5.63, 3.69], [0.0, 3.79, 1.46], [4.03, 2.99, 6.89], [6.3, 10.71, 6.71]], "Si": [[4.42, 9.92, 3.93], [4.67, 10.54, 6.83], [7.09, 5.09, 8.47], [9.81, 3.3, 2.19], [3.18, 1.68, 7.36], [6.87, 10.29, 1.04], [8.99, 7.27, 8.8], [0.58, 0.78, 6.18], [8.1, 2.37, 8.34], [8.98, 9.78, 10.42], [3.89, 10.61, 1.01], [9.92, 0.17, 7.98], [6.84, 8.33, 3.25], [3.1, 6.06, 0.45], [2.15, 4.94, 3.99], [7.43, 0.38, 6.28], [1.49, 2.72, 9.95], [1.61, 0.76, 0.42], [1.64, 3.56, 1.37], [5.33, 4.16, 10.68], [2.09, 8.62, 10.99], [10.8, 8.42, 1.18], [4.4, 4.22, 7.91], [8.1, 0.75, 3.2], [4.13, 7.05, 3.27], [10.97, 7.01, 6.66]], "Y": [[9.84, 9.63, 4.8], [10.18, 6.67, 3.41], [7.51, 2.08, 0.38], [0.15, 0.33, 2.85], [1.2, 4.6, 7.48], [10.74, 5.19, 11.23], [2.9, 7.73, 8.27], [10.93, 3.8, 4.82]]}}, "density": {"method": "The volume that VASP's r²SCAN+rVV10 gave after the learned potential's quench.", "known_error": "It was 4% from the measured density (root mean square) in 45 oxide glasses and dense films.", "g_per_cm3": 2.78}, "thermal_conductivity": {"method": "Calculated by the harmonic theory of Allen and Feldman, in r²SCAN+rVV10 without spin, by our plane-wave PAW DFT code. That relaxed the cell's atoms again at its volume, to 0.003 eV/Å, and found its force constants by perturbation theory, at 500 eV and Γ. They were interpolated to 4×4×4 wavevectors, with the long-ranged forces of the Born charges. A mode's diffusivity sums its couplings to the others by the heat flux, and we gave that sum's delta function a Gaussian's standard deviation of 1.4 meV, which is four spacings of the lower half of the modes. The modes have Bose–Einstein statistics, and the structure is frozen at every temperature. Anharmonicity, the long free paths of sound waves, any electrons' heat and a film's interfaces are left out.", "known_error": "It usually reads low, and it failed its check on films. For about 55 bulk oxide glasses at room temperature, it gave a median 0.8 of the measured value, and 0.65 to 1.1 for eight in ten. About a quarter of those were measured as diffusivities, which we multiplied by our own heat capacities. For 19 oxide and nitride films the median was 0.8 too, but that range was 0.5 to 1.6, and it predicted the changes between one laboratory's films no better than assuming none. In–Zn and In–Ga–Zn oxides read 0.45 to 0.75, and no oxide of Hf or Zr could be checked. Other temperatures are nearly unchecked, and the cold values can be much lower still, as Si₃N₄'s was at 100 K.", "at_300_k_w_per_m_k": 0.705, "along_x_y_and_z_at_300_k_w_per_m_k": [0.731, 0.684, 0.7], "by_temperature_w_per_m_k": {"100 K": 0.37, "150 K": 0.5, "200 K": 0.59, "250 K": 0.656, "300 K": 0.705, "400 K": 0.773, "500 K": 0.816, "600 K": 0.844}}, "dielectric_response": {"method": "Perturbation theory in r²SCAN+rVV10 by our DFT code, on a shifted 2×2×2 mesh, with the ions' part from the harmonic modes at Γ. One soft mode can dominate that part in a cell.", "known_error": "These weren't themselves checked against measurements. In 356 oxide cells both constants were a median 2% above those of a method in VASP, whose static constant erred by about 25% against measured oxides. That one was 1.6 to 1.8 times too high for five of nine films with much La or Zr, and only 0.4 to 0.6 of the four highest measured constants, those of Nb₂O₅, SrTa₂O₆, LaLuO₃ and a bismuth borate.", "electronic_dielectric_constant": 2.42, "static_dielectric_constant": 6.01, "mean_born_charges_e": {"O": -1.74, "Si": 3.21, "Y": 3.45}}, "run_times": ["r²SCAN+rVV10 relaxation, perturbation theory with a field and Allen–Feldman sums in our DFT code (98 atoms): 499 s on 16 vCPUs (AMD EPYC)."]}